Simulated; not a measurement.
{"property": "adsorption energy", "adsorbate": "NF3", "adsorbate_name": "nitrogen trifluoride", "adsorbate_formula": "F3N", "surface": "TiN(111), with a full layer of O in the places of the next N", "series": ["Adsorption of fluorinating gases on TiN(111), with a full layer of O in the places of the next N, changing the gas", "Adsorption of the compounds MF3 on TiN(111), with a full layer of O in the places of the next N, changing the central atom M", "Adsorption of NF3 on TiN(111), changing how the surface is ended"], "definition": "The energy of the slab with one adsorbate, less those of the relaxed clean slab and the free adsorbate, so that a negative one means binding. It has no zero-point, thermal or spin–orbit term.", "method": "Plane-wave PAW DFT, with a dipole correction and Gaussian smearing of 0.2 eV, extrapolated to none. r²SCAN+rVV10 relaxed the slabs at a cutoff of 570 eV with a shifted 2×2 mesh, and their energies are single points with a shifted 3×3 mesh. rev-vdW-DF2 and vdW-DF2 each relaxed the lowest structure and its references again, with no search of its own (so a looser form may be lower in it) and with the slab scaled to its own lattice, at 510 eV (570 for vdW-DF2). The free adsorbate is in a box, at Γ with 0.01 eV of smearing. The DFT code's cutoffs are the middle of a smooth edge, and its single points have its search for lower electronic states. The slab's runs have no spin.", "slab": "The slab was cut from the bulk crystal, with 7 atomic layers, of which 4 are Ti. The lowest 3 are held at the bulk's places. A held layer of O covers its back. Its cell has 48 Ti, 36 N and 24 O, and one adsorbate on one side, which is 1.08 per nm².", "search": "The learned potential PET-MAD with D3 and another learned potential proposed poses from 208 starts and 48 further moves. DFT took a few steps in 13 trials, and went on to relax 5. The search was for the whole molecule, and didn't look for its reactions, whose products may lie much lower. Starts were put in contact, so a barrier may lie between the gas and a structure here.", "known_errors": "This sort of face wasn't checked against measurements. On others r²SCAN+rVV10 mostly bound small adsorbates too strongly, with mean errors of 23% for atoms, radicals and CO on bare metals, 31% for other molecules there and 41% on bare conducting compounds. Against the RPA on its own structures, on Cu, Ru, Mo and TiN, r²SCAN+rVV10 bound molecules more strongly by 0.42 eV on average (44%, in 38 cases), and atoms and radicals by 0.45 eV (12%, in 17). rev-vdW-DF2 did so by 21% and 13%. In 70 random cases, two searches that were at least as thorough as this one differed by over 0.05 eV in five (by up to 1.2 eV, or about 50%), and in a sixth only one of them found a minimum with the molecule whole. So a lower structure is missed in a few per cent or more. In 25 cases, 1.3 to 2 times the area moved the energy by 0.02 eV on average (1%), and 0.19 at most. On ten metallic faces two more held layers moved CO's and O's energies by 0.06 eV on average (2%), and by 0.13 at most.", "notes": ["The full, ordered layer is an idealised ending."], "adsorption_energy_eV": {"r²SCAN+rVV10": -0.21, "rev-vdW-DF2": -0.16, "vdW-DF2": -0.19}, "agreement": "The 3 functionals agree on the sign. They span 0.05 eV, or 24% of r²SCAN+rVV10's value.", "lower_product_from_another_start": {"about": "So in r²SCAN+rVV10 the whole adsorbate is at best metastable. The barrier to this wasn't calculated and may be high, and other products may lie lower.", "binding": "It is split into F2N (bonded to the surface's Ti) and F (bonded to the surface's Ti). Within the adsorbate 1 F–N bond opened. Within the slab 3 Ti–N bonds opened.", "energy_from_the_same_zero_eV": {"r²SCAN+rVV10": -3.12, "rev-vdW-DF2": -2.69, "vdW-DF2": -4.01}}, "in_r²SCAN+rVV10": {"geometry": {"about": "A bond here is a distance within 0.4 Å of the sum of two covalent radii, or 0.3 Å with H.", "binding": "No atom of it is within bonding distance of the surface, and it has no ordinary hydrogen bond.", "pair_that_comes_nearest_to_a_bond_ang": {"adsorbate N to surface Ti": 3.38}, "height_of_its_lowest_N_over_the_outermost_O_ang": 2.44, "its_most_changed_bonds_free_and_adsorbed_ang": {"F–N": [[1.381, 1.379], [1.381, 1.382], [1.381, 1.381]]}, "largest_move_in_the_slab_but_for_H_ang": {"O": 0.01}, "shortest_distance_to_its_periodic_images_ang": 8.55}, "parts_of_the_energy_eV": {"straining_the_slab": 0.0, "straining_the_adsorbate": 0.0, "joining_the_two_in_those_shapes": -0.21}, "rVV10's_term_within_the_whole_eV": -0.16, "bader_charges_e": {"net_on_the_adsorbate's_atoms": 0.0}, "dipole_of_the_free_adsorbate_debye": 0.22, "work_function_clean_and_covered_eV": [5.64, 5.69], "d_band_centre_of_the_clean_site_from_the_fermi_level_eV": {"Ti": 0.69}, "vibrations": {"about": "Harmonic and unscaled. The slab is fixed. Modes against the surface are rough, and those under 100 cm⁻¹ aren't listed.", "free_per_cm": [1048, 856, 853, 647, 484, 484], "adsorbed_per_cm": [1044, 854, 849, 646, 484, 483], "change_of_zero_point_energy_on_adsorption_eV": 0.01}, "structure": {"about": "In Å, from the slab's nearest atom, with z along the outward normal.", "cell_ang": [[10.347, 0.0, 0.0], [-5.174, 8.961, 0.0], [0.0, 0.0, 26.0]], "adsorbate": ["N 0.74 1.32 2.44", "F 1.25 0.09 2.80", "F 1.19 2.12 3.47", "F -0.60 1.17 2.76"], "nearest_atoms_of_the_slab": ["O 0.00 0.00 0.00", "O 0.00 3.00 0.00", "O 2.60 1.50 0.00", "Ti 0.87 1.51 -0.93", "O -2.58 1.50 0.00", "O 2.59 -1.49 0.00", "Ti -1.72 0.02 -0.92", "Ti 0.87 -1.48 -0.92", "Ti -1.71 3.00 -0.92", "O -2.58 -1.49 0.00"]}}, "as_the_other_functionals_relaxed_it": {"rev-vdW-DF2": {"lattice_longer_by_percent": 0.1, "distance_from_its_N_to_Ti_ang": 3.52}, "vdW-DF2": {"lattice_longer_by_percent": 2.5, "distance_from_its_N_to_Ti_ang": 3.59, "note": "Relaxed again without the adsorbate, its slab ended 0.02 eV below its first form in this functional, and its energies count from that lower one."}}, "orbital_levels_from_the_vacuum_eV": {"about": "An empty level within 1.2 eV of the vacuum is left out.", "r²SCAN+rVV10": {"free_adsorbate": {"highest_filled": -9.03}}}, "runs_below": "They are those on the slab with its adsorbate, and any that ran out of memory. The references' had like inputs, and are left out with their warnings. The first steps were stopped after six on purpose, which the DFT code can call a failure.", "run_times": ["relaxations with a learned potential, and not DFT (112 atoms): 15 s on one shared H100.", "search for poses with the learned potential PET-MAD-S 1.6.0 and D3 (112 atoms): 702 s on 16 vCPUs (Intel Xeon).", "r²SCAN+rVV10 first steps from several poses in the DFT code, 4 runs (112 atoms): 320 to 1,174 s each on 8 vCPUs (AMD EPYC, Intel Xeon).", "r²SCAN+rVV10 relaxation, 4 runs (112 atoms): 77 to 464 s each on 8 vCPUs (AMD EPYC, Intel Xeon).", "r²SCAN+rVV10 forces at displaced structures, for vibrations, in the DFT code (112 atoms): 1,372 s on 8 vCPUs (AMD EPYC).", "r²SCAN+rVV10 single point, 4 runs (112 atoms): 403 to 1,766 s each on 8 vCPUs (AMD EPYC, Intel Xeon).", "rev-vdW-DF2 relaxation, 2 runs (112 atoms): 125 to 210 s each on 8 vCPUs (AMD EPYC, Intel Xeon).", "rev-vdW-DF2 single point, 2 runs (112 atoms): 89 to 200 s each on 8 vCPUs (AMD EPYC, Intel Xeon).", "vdW-DF2 relaxation, 2 runs (112 atoms): 277 to 370 s each on 8 vCPUs (AMD EPYC, Intel Xeon).", "vdW-DF2 single point, 2 runs (112 atoms): 104 to 359 s each on 8 vCPUs (AMD EPYC, Intel Xeon)."]}